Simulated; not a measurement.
{"formula": "BaAgIn2Ge", "space_group": "Imm2", "property": "plasma frequency and Fermi velocity", "method": {"name": "r²SCAN", "program": "The DFT code and BoltzTraP2 26.3.1", "known_error": "In our tests on 28 metals, its plasma frequencies missed the measured ones by 13% in the median and were mostly too high, most of all in the magnets Fe and FeSn, at 1.7 and 2.6 times the measured."}, "notes": ["BoltzTraP2 interpolated the bands from 258 irreducible k-points. The sums over the Fermi surface are at 300 K, without spin–orbit coupling. The plasma frequency is Drude's, unscreened. All electrons are taken to have one mean free path λ, which isn't calculated. Correlations that make electrons heavier are left out."], "values": {"plasma_frequency_eV": 3.75, "rms_fermi_velocity_1e5_m_per_s": 7.33, "resistivity_times_mean_free_path_1e-16_ohm_m2": 27.2, "lowest_plasma_frequency_eV": 2.76, "highest_plasma_frequency_eV": 4.56, "resistivity_times_mean_free_path_along_best_axis_1e-16_ohm_m2": 18.5, "resistivity_times_mean_free_path_along_worst_axis_1e-16_ohm_m2": 41.8}, "structure": {"cell": {"a": 4.582, "b": 4.824, "c": 11.91}, "sites": [["Ba", "2a", 0, 0, 0], ["Ag", "2b", 0, 0.5, 0.2656], ["In", "2a", 0, 0, 0.6227], ["In", "2b", 0, 0.5, 0.7583], ["Ge", "2a", 0, 0, 0.3924]], "relaxed_in": "r²SCAN", "starting_structure": "a calculated one from the Alexandria database"}, "ground_state": {"method": "r²SCAN", "program": "dft", "energy_above_hull_meV_per_atom": 38, "magnetic_order": "none"}, "notes_on_the_results": {"notes": ["The plasma frequency is 4.56 eV along a, 3.71 along b and 2.76 along c, with a root mean square of 3.75. On their own k-mesh, these sums have 0.26 states per eV and atom at the Fermi level.", "The resistivity times λ is 18.5 × 10⁻¹⁶ Ω m² along a, 31.0 along b and 41.8 along c, with a harmonic mean of 27.2.", "The remaining notes are on the crystal's structure and ground state.", "The crystal lies 38 meV per atom above another structure of this formula, one built by analogy with a form of BaAgIn₂Sn, in space group I4mm."]}, "run_times": {"this_property": ["r²SCAN single point with band energies, 2 runs (5 atoms, 320 k-points): 42 s (bands at 110 k-points) and 61 s (bands at 258 k-points) on 4 vCPUs (Intel Xeon).", "r²SCAN single point with band energies (5 atoms, 320 k-points, bands at 320 k-points): 20 s on 16 vCPUs (Intel Xeon).", "BoltzTraP2, band interpolation and Boltzmann transport, 2 runs (5 atoms, 3 bands): 7 s (110 irreducible k-points) and 7 s (258 irreducible k-points) on 4 vCPUs (Intel Xeon).", "Together these used 13 vCPU-minutes."]}}